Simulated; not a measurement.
{"formula": "MgTi2(PO4)3", "space_group": "R-3c", "property": "Bader charges", "method": {"name": "r²SCAN+U (U = 1.4 eV on Ti), with Bader's analysis of the density", "program": "our DFT code", "known_error": "In our tests on over 100 crystals, our DFT code's and VASP's mean charges of an element differed by 0.01 e in the median, and by about 0.3 e at most, in perchlorates, where our DFT code's match a calculation with all the electrons."}, "notes": ["Sites are numbered by element in the order of the structure's list, and are given only where an element's atoms differ by 0.05 e or more.", "A Bader charge is not an oxidation state: in a salt it's usually smaller, and in an alloy it also counts how the atoms share the space.", "Our own script averages the atoms' charges, and gives any maximum of the density on a bond between two like atoms of a non-metal or metalloid to those atoms.", "The remaining notes are on the crystal's structure and ground state.", "r²SCAN+U can choose the wrong magnetic order, or give one to a crystal that really has none.", "A U can give moments to a compound with one d electron that really has none, as it does the metal SrVO₃, and VO₂, whose ions really pair."], "caution": "The crystal's structure or ground state is in some doubt; see the notes after the results.", "structure": {"cell": {"a": 8.599, "c": 20.505}, "sites": [["Mg", "6b", 0, 0, 0], ["Ti", "12c", 0, 0, 0.144], ["P", "18e", 0.2962, 0, 0.25], ["O", "36f", 0.0086, 0.1984, 0.3107], ["O", "36f", 0.0165, 0.1828, 0.9252]], "relaxed_in": "r²SCAN+U (U = 1.4 eV on Ti)", "starting_structure": "a calculated one from the Materials Project"}, "values": {"mean_charges_e": {"Mg": 1.8, "Ti": 2.34, "P": 3.91, "O": -1.52}, "charges_of_unlike_sites_e": {"O1": -1.48, "O2": -1.55}, "mean_basin_volumes_Å3": {"Mg": 5.2, "Ti": 7.4, "P": 2.8, "O": 15.7}}, "ground_state": {"method": "r²SCAN+U", "program": "our DFT code", "energy_above_hull_meV_per_atom": 11, "magnetic_order": "ferromagnetic", "kind_of_order_is_decided_in_this_method": false}, "notes_on_the_results": {"notes": ["The remaining notes are on the crystal's structure and ground state.", "The magnetic order is undecided, since the lowest states are too close to rank with confidence.", "The gap depends on the order: in r²SCAN+U and on the same k-points, another state, with opposed spins and no net moment, has a gap that is 0.05 eV wider."]}, "run_times": {"this_property": ["Our DFT code, r²SCAN+U single point with Bader charges (36 atoms, 98 k-points, spin-polarised): 47 s on 16 vCPUs (AMD EPYC)."]}}